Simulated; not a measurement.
{"formula": "ZrP2O7", "space_group": "Pnnm", "property": "orbital make-up of the electronic states", "method": {"name": "r²SCAN, with Löwdin's projections of the states", "program": "our DFT code", "known_error": "In our tests on 61 crystals, our DFT code and VASP agreed within 0.05 eV on a centre and 1 point on a share nine times in ten, but another choice of orbitals often changes a share by 10 to 60% of itself, and typically moves a centre by 0.1 eV, or by 0.3 for an early metal's d and 0.7 for a metal's p."}, "notes": ["Our DFT code projects the states on free atoms' orbitals, made orthogonal by Löwdin's method, and our own script averages over energy, so counts and shares are approximate.", "A shell's centre is the mean energy of the middle 80% of its filled states, over all its element's atoms, and its marks are the means around their 10% and 90% points. Its count includes its share of the bonds, so a formally empty shell has one too.", "What a shell has below the lowest energy that is counted, as in the 2s bands of N, O and F, is left out, so its count can be short.", "Energies are from the valence-band top, and states are counted down to −12 eV. A shell may have gaps between its marks, so its centre is a mean and needn't be a level. Weight in a distant band can pull a mark far out, and the centre too.", "The shares of the highest filled and the lowest empty state are means over any states that are degenerate with them. Those within 0.3 eV can differ, since a flatter band nearby can outweigh that state.", "The rest of the states lies in shells that aren't named, such as most elements' outer s, or in no orbital, as between the atoms. Most metals' empty p shells aren't projected on, so their neighbours' counts and shares take in part of that weight.", "The remaining notes are on the crystal's structure and ground state.", "A real form can lie above another if it is made at high pressure or temperature. DFT can also misrank two forms, as r²SCAN puts rutile above anatase, and hcp Co above bcc.", "The gap in r²SCAN is typically 20 to 30% too narrow, by our tests."], "caution": "The crystal's structure or ground state is in some doubt; see the notes after the results.", "values": {"filled_shells": {"Zr 4d": {"electrons_per_atom": 1.7, "centre_eV": -4.1, "lower_mark_eV": -7.3, "upper_mark_eV": -1.4}, "P 3p": {"electrons_per_atom": 1.0, "centre_eV": -5.43, "lower_mark_eV": -9.6, "upper_mark_eV": -2.3}, "O 2p": {"electrons_per_atom": 5.0, "centre_eV": -2.89, "lower_mark_eV": -6.8, "upper_mark_eV": -0.5}}, "shares_within_0.3_eV_of_the_valence_band_top_percent": {"O 2p": 99, "the rest": 1}, "shares_within_0.3_eV_of_the_conduction_band_bottom_percent": {"Zr 4d": 78, "P 3p": 10, "O 2p": 6, "the rest": 6}, "shares_of_the_highest_filled_state_percent": {"O 2p": 99, "the rest": 1}, "shares_of_the_lowest_empty_state_percent": {"Zr 4d": 77, "P 3p": 14, "O 2p": 2, "the rest": 6}}, "structure": {"cell": {"a": 6.797, "b": 8.482, "c": 5.442}, "sites": [["Zr", "2a", 0, 0, 0], ["P", "4g", 0.1889, 0.3932, 0], ["O", "2c", 0, 0.5, 0], ["O", "4g", 0.1189, 0.2242, 0], ["O", "8h", 0.198, 0.933, 0.2691]], "relaxed_in": "r²SCAN", "starting_structure": "a measured one from the Crystallography Open Database"}, "ground_state": {"method": "r²SCAN", "program": "our DFT code", "energy_above_hull_meV_per_atom": 19, "magnetic_order": "none"}, "notes_on_the_results": {"notes": ["The remaining notes are on the crystal's structure and ground state.", "Its volume ends 6% larger than in the measured structure from which it began, which is beyond the usual error.", "The crystal lies 19 meV per atom above another structure of this formula, one built by analogy with a form of HfP₂O₇, in space group P2_1/c."]}, "run_times": {"this_property": ["Our DFT code, r²SCAN single point with density of states (20 atoms, 60 k-points, 560-point k-mesh for the density of states): 21 s on 16 vCPUs (AMD EPYC)."]}}